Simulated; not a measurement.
{"formula": "TlBr3", "space_group": "C2/m", "property": "relaxed structure and formation energy", "method": {"name": "r²SCAN+rVV10", "program": "our DFT code", "known_error": "On layered crystals in our tests, it missed measured formation enthalpies by 0.08 eV per atom and volumes by 1.9% on average. Its competing phases and elements may have used any of our builds. Put on one zero, their energies agreed within 0.13 meV per atom in nine of ten, but about one magnetic run in fifty ended in another state."}, "notes": ["A learned potential took the relaxation's first steps, and DFT finished it. No distortion of lower symmetry was looked for, except any that an order of spins or orbitals brings, so the crystal may be unstable against one.", "The values with spin–orbit coupling rest on a further run, with no atom moved. All the others leave it out. In our tests on six compounds, our DFT code and VASP differed by 0.01 eV per atom on average in the coupling's effect on the formation energy.", "The hull is built from a list of measured and predicted phases of these elements, in the same method. Most of those were relaxed by a learned potential and then loosely by DFT, which in a few left the potential's cell as it was.", "Without spin–orbit coupling, which lowers free atoms of Tl, Pb, Bi and Po, the cohesive energy is too high.", "A label such as Br1 counts that element's sites, in the structure's order.", "The formation energy is relative to hcp Tl and solid Br₂.", "The gap of a halide in r²SCAN+rVV10 is typically 25 to 35% too narrow, by our tests."], "caution": "Some of these results are doubtful; see the notes after them.", "values": {"formation_energy_eV_per_atom": -0.577, "energy_above_hull_meV_per_atom": 0, "cohesive_energy_eV_per_atom": 2.28, "band_gap_eV": 1.72, "gap_is_direct": false, "least_direct_gap_eV": 1.8, "density_g_per_cm3": 5.72, "volume_Å3_per_atom": 32.23, "magnetic_order": "none", "formation_energy_with_spin_orbit_eV_per_atom": -0.56, "band_gap_with_spin_orbit_eV": 1.68, "least_direct_gap_with_spin_orbit_eV": 1.73, "dimensions_of_bonding": 2, "is_polar": false, "nearest_neighbours_Å": {"Tl–Br": 2.76}, "neighbours": {"Tl": "6 Br (2 at 2.76 and 4 at 2.77 Å) [TlBr₆ octahedron]", "Br1": "2 Tl at 2.77 Å (91° apart)", "Br2": "2 Tl at 2.76 and 2.77 Å (92° apart)"}, "shortest_distances_of_other_pairs_Å": {"Tl–Tl": 3.96}, "lowest_mixture_of_other_formulas": [{"formula": "TlBr2", "space_group": "Pnna", "share_of_atoms": 0.75, "formation_energy_eV_per_atom": -0.714, "structure_is_from": "the Materials Project"}, {"formula": "Br2", "share_of_atoms": 0.25}], "energy_above_that_mixture_meV_per_atom": -41}, "measured": ["Measured on TlBr3 (phase not stated): formation enthalpy -247 kJ/mol (298 K).", "Measured on TlBr3 (phase not stated): formation enthalpy -250 kJ/mol (298.15 K).", "Measured on TlBr3 (phase not stated): formation enthalpy -59 kcal/mol (298 K)."], "structure": {"cell": {"a": 6.866, "b": 11.893, "c": 6.697, "beta": 109.42}, "sites": [["Tl", "4g", 0, 0.1665, 0], ["Br", "4i", 0.2384, 0, 0.2556], ["Br", "8j", 0.2475, 0.1707, 0.7484]], "relaxed_in": "r²SCAN+rVV10", "before_relaxation": {"source": "a calculated one from the Alexandria database", "space_group": "C2/m", "cell": {"a": 7.098, "b": 12.269, "c": 7.364, "beta": 107.96}, "sites": [["Tl", "4g", 0, 0.1668, 0], ["Br", "4i", 0.2181, 0, 0.2333], ["Br", "8j", 0.248, 0.1776, 0.7677]]}}, "notes_on_the_results": {"notes": ["Through its 6 Br, Tl shares edges with 3 Tl.", "The strongest bonds, judged by their lengths, form layers, and the shortest contact between those is Br–Br at 3.83 Å.", "Learned potentials relaxed some other structures of this formula and put them higher, and DFT didn't calculate them, so one may still be lower.", "No moments survive from a start with parallel spins.", "The band gap is indirect, from the zone-boundary point k = (0, 1, 0) to Γ. The least direct gap lies at Γ. Here k is in the reciprocal axes of the conventional cell."]}, "run_times": {"relaxation_and_ground_state": ["The learned potential PET-MAD, first guess at the structure, which DFT may not use (8 atoms): 13 s on 4 vCPUs (Intel Xeon).", "Our DFT code, r²SCAN+rVV10 single point, 2 runs (8 atoms): 7 s (3×3×3 k-mesh) and 17 s (36 k-points, spin-polarised) on 4 vCPUs (Intel Xeon).", "Our DFT code, r²SCAN+rVV10 relaxation (8 atoms, 36 k-points, 7 steps): 16 s on 4 vCPUs (Intel Xeon).", "Our DFT code, r²SCAN+rVV10 relaxation (8 atoms, 180 k-points, 5 steps): 17 s on 16 vCPUs (Intel Xeon).", "Our DFT code, r²SCAN+rVV10 single point with band energies (8 atoms, 36 k-points, bands at 68 k-points): 7 s on 16 vCPUs (Intel Xeon).", "Our DFT code, r²SCAN+rVV10 single point with band energies (8 atoms, 36 k-points, bands at 27 k-points): 15 s on 4 vCPUs (Intel Xeon).", "Our DFT code, r²SCAN+rVV10+SOC single point with band energies (8 atoms, 3×3×3 k-mesh, bands at 10 k-points): 9 s on 16 vCPUs (Intel Xeon).", "Together these used 13 vCPU-minutes."]}}